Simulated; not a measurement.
{"formula": "FeAuO4", "space_group": "I4_1md", "property": "orbital make-up of the electronic states", "method": {"name": "r²SCAN+U (U = 2.5 eV on Fe), with Löwdin's projections of the states", "program": "our DFT code", "known_error": "In our tests on eleven compounds of Cr to Ni, VASP's U, which acts on other orbitals than our DFT code's, gave the d states 1 to 9 points more of the valence edge, in one made the lowest empty state another band's, and moved the d states' centre up by up to 0.4 eV and the anion's p down by up to 0.6 in the five where those were compared, while another choice of orbitals often changes a share by 10 to 60% of itself."}, "notes": ["Our DFT code projects the states on free atoms' orbitals, made orthogonal by Löwdin's method, and our own script averages over energy, so counts and shares are approximate.", "A shell's centre is the mean energy of the middle 80% of its filled states, over all its element's atoms, and its marks are the means around their 10% and 90% points. Its count includes its share of the bonds, so a formally empty shell has one too.", "What a shell has below the lowest energy that is counted, as in the 2s bands of N, O and F, is left out, so its count can be short.", "Energies are from the valence-band top, and states are counted down to −12 eV. A shell may have gaps between its marks, so its centre is a mean and needn't be a level. Weight in a distant band can pull a mark far out, and the centre too.", "The U lowers the filled states of the shell that it acts on and raises the empty ones, so these figures depend on its size.", "The shares of the highest filled and the lowest empty state are means over any states that are degenerate with them. Those within 0.3 eV can differ, since a flatter band nearby can outweigh that state.", "The rest of the states lies in shells that aren't named, such as most elements' outer s, or in no orbital, as between the atoms. Most metals' empty p shells aren't projected on, so their neighbours' counts and shares take in part of that weight.", "These states are calculated without spin–orbit coupling, which would split Au 5d.", "The remaining notes are on the crystal's structure and ground state.", "In our tests on oxides, the gap in r²SCAN with a U missed measured ones by 0.5 eV on average, and was about as often too wide as too narrow.", "r²SCAN+U can choose the wrong magnetic order, or give one to a crystal that really has none."], "values": {"filled_shells": {"Fe 3d": {"electrons_per_atom": 5.6, "centre_eV": -5.54, "lower_mark_eV": -7.3, "upper_mark_eV": -1.6}, "Au 5d": {"electrons_per_atom": 8.2, "centre_eV": -5.66, "lower_mark_eV": -7.8, "upper_mark_eV": -1.9}, "O 2p": {"electrons_per_atom": 4.9, "centre_eV": -3.05, "lower_mark_eV": -7.0, "upper_mark_eV": -0.5}}, "shares_within_0.3_eV_of_the_valence_band_top_percent": {"O 2p": 79, "Au 5d": 10, "Fe 3d": 9, "the rest": 2}, "shares_within_0.3_eV_of_the_conduction_band_bottom_percent": {"O 2p": 43, "Au 5d": 36, "Fe 3d": 11, "the rest": 11}, "shares_of_the_highest_filled_state_percent": {"O 2p": 86, "Fe 3d": 10, "Au 5d": 3, "the rest": 1}, "shares_of_the_lowest_empty_state_percent": {"Au 5d": 39, "O 2p": 36, "Fe 3d": 12, "the rest": 14}}, "structure": {"cell": {"a": 6.439, "c": 6.305}, "sites": [["Fe", "4a", 0, 0, 0], ["Au", "4a", 0, 0, 0.4829], ["O", "8b", 0, 0.1903, 0.7416], ["O", "8b", 0, 0.1949, 0.2386]], "relaxed_in": "r²SCAN+U (U = 2.5 eV on Fe)", "starting_structure": "a calculated one from the Alexandria database"}, "ground_state": {"method": "r²SCAN+U", "program": "our DFT code", "energy_above_hull_meV_per_atom": 135, "magnetic_order": "antiferromagnetic"}, "notes_on_the_results": {"notes": ["The remaining notes are on the crystal's structure and ground state.", "The crystal's relaxation began in space group Fdd2 with 12 atoms in the primitive cell, and ended within 0.03 Å of the higher symmetry of space group I4_1md."]}, "run_times": {"this_property": ["Our DFT code, r²SCAN+U single point with density of states (12 atoms, 7×7×7 k-mesh, 12×12×12 k-mesh for the density of states, spin-polarised): 2.0 min on 16 vCPUs (AMD EPYC)."]}}